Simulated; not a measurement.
{"formula": "La6P3SeS2", "space_group": "C2/m", "property": "orbital make-up of the electronic states", "method": {"name": "r²SCAN+rVV10, with Löwdin's projections of the states", "program": "our DFT code", "known_error": "In our tests on 61 crystals, our DFT code and VASP agreed within 0.05 eV on a centre and 1 point on a share nine times in ten, but another choice of orbitals often changes a share by 10 to 60% of itself, and typically moves a centre by 0.1 eV, or by 0.3 for an early metal's d and 0.7 for a metal's p."}, "notes": ["Our DFT code projects the states on free atoms' orbitals, made orthogonal by Löwdin's method, and our own script averages over energy, so counts and shares are approximate.", "A shell's centre is the mean energy of the middle 80% of its filled states, over all its element's atoms, and its marks are the means around their 10% and 90% points. Its count includes its share of the bonds, so a formally empty shell has one too.", "Energies are from the Fermi level, and states are counted down to −12 eV, or −17 for La 5d, P 3p, Se 4p and S 3p. A shell may have gaps between its marks, so its centre is a mean and needn't be a level. Weight in a distant band can pull a mark far out, and the centre too.", "Densities of states are of both spins, and are converged to about 5%, except beside narrow peaks and in dips. Those at the Fermi level are averaged over about 0.1 eV, so beside a steep edge they take in its tail.", "The rest of the states lies in shells that aren't named, such as most elements' outer s, or in no orbital, as between the atoms. Most metals' empty p shells aren't projected on, so their neighbours' counts and shares take in part of that weight.", "The d shell of La is wide enough to take in part of the neighbours' states, so its weight in the filled states and at the Fermi level can be too high.", "The f shell of La is empty in the free atom, so its count is mixed in from other states, and its weight in the filled states and at the Fermi level depends much on the projection.", "These states are calculated without spin–orbit coupling, which would split Se 4p."], "values": {"filled_shells": {"La 5d": {"electrons_per_atom": 2.0, "centre_eV": null, "lower_mark_eV": null, "upper_mark_eV": -0.4}, "La 4f": {"electrons_per_atom": 0.2, "centre_eV": -2.46, "lower_mark_eV": -5.0, "upper_mark_eV": -0.2}, "P 3p": {"electrons_per_atom": 3.8, "centre_eV": -2.59, "lower_mark_eV": -3.3, "upper_mark_eV": -2.2}, "Se 4p": {"electrons_per_atom": 4.5, "centre_eV": -4.17, "lower_mark_eV": -4.8, "upper_mark_eV": -3.0}, "S 3p": {"electrons_per_atom": 4.6, "centre_eV": -4.37, "lower_mark_eV": -4.8, "upper_mark_eV": -3.4}}, "states_at_the_fermi_level_per_eV_per_atom": 0.37, "mean_states_per_eV_per_atom_in_ranges_from_the_fermi_level": {"−1.5 to 0 eV": 0.17, "−0.3 to 0 eV": 0.33, "0 to 0.3 eV": 0.39, "0 to 1.5 eV": 0.68}, "shares_at_the_fermi_level_percent": {"La 5d": 75, "La 4f": 12, "P 3p": 4, "S 3p": 2, "Se 4p": 1, "the rest": 4}, "states_at_the_fermi_level_per_eV_per_atom_of_its_element": {"La 5d": 0.55, "La 4f": 0.092, "P 3p": 0.063, "Se 4p": 0.061, "S 3p": 0.055}}, "structure": {"cell": {"a": 18.493, "b": 4.233, "c": 8.491, "beta": 103.37}, "sites": [["La", "4i", 0.1655, 0, 0.0864], ["La", "4i", 0.1705, 0, 0.5814], ["La", "4i", 0.499, 0, 0.7598], ["P", "2a", 0, 0, 0], ["P", "4i", 0.3339, 0, 0.6673], ["Se", "2c", 0, 0, 0.5], ["S", "4i", 0.3328, 0, 0.1663]], "relaxed_in": "r²SCAN+rVV10", "starting_structure": "a calculated one from the Alexandria database"}, "ground_state": {"method": "r²SCAN+rVV10", "program": "our DFT code", "energy_above_hull_meV_per_atom": 3, "magnetic_order": "none"}, "notes_on_the_results": {"notes": ["Part of La 5d lies far down, among the s bands, which pull its lower mark down to −8.8 eV, and can pull its centre too, which comes out at −3.24 eV, so neither is given as a value.", "Within 1.5 eV of the Fermi level the density of states, per eV and atom and averaged over about 0.1 eV, is highest (1.10) at the upper end of that range. Unaveraged, it is under 0.002, as in a gap or a very light band, from about −1.92 to −1.32 eV."]}, "run_times": {"this_property": ["Our DFT code, r²SCAN+rVV10 single point with density of states (12 atoms, 405 k-points, 2,048-point k-mesh for the density of states): 1.7 min on 16 vCPUs (AMD EPYC)."]}}